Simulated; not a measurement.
{"formula": "Cd3Te2Se", "space_group": "Cc", "property": "point defect", "of": {"defect": "V on Cd's site", "site": ["Cd", "4a", 0, 0.0756, 0]}, "method": {"name": "r²SCAN+rVV10 supercell at one k-point, searched from several starting structures in PBEsol, corrected for its size, and set against HSE06's band edges", "program": "VASP 6.6.1, with our DFT code for the band edges and the permittivity, and pydefect 0.10.1 for the correction", "known_error": "Twenty-nine levels of Ti to Cu, nearly all in tetrahedral semiconductors, were 0.2 eV from measured ones on average, but both in gaps of over 3.5 eV were 0.8 too high; formation energies were 0.5 eV off for Schottky and Frenkel pairs, nearly all in halides, and a like calculation of neutral oxygen vacancies was 0.8 eV off."}, "notes": ["Where V has a partly filled d or f shell, its levels are less sure, since r²SCAN misplaces such a shell.", "The remaining notes are on the crystal's structure and ground state.", "Without spin–orbit coupling, a narrow gap in r²SCAN+rVV10 of a compound of Sb, Te, Hg or Tl can be too wide as well as too narrow.", "With spin–orbit coupling a gap in r²SCAN+rVV10 is usually too narrow, so it needn't be nearer the real one than the gap without."], "caution": "Some of these results are doubtful; see the notes after them.", "structure": {"cell": {"a": 7.808, "b": 13.531, "c": 7.801, "beta": 109.37}, "sites": [["Cd", "4a", 0, 0.0756, 0], ["Cd", "4a", 0.0038, 0.2404, 0.5182], ["Cd", "4a", 0.0236, 0.4164, 0.0196], ["Te", "4a", 0.3831, 0.0846, 0.1373], ["Te", "4a", 0.3844, 0.2533, 0.6368], ["Se", "4a", 0.3839, 0.42, 0.138]], "relaxed_in": "r²SCAN+rVV10", "starting_structure": "a calculated one from the Alexandria database"}, "values": {"host_band_gap_eV": 1.47, "stable_charges": [1, 0], "transition_levels": [{"charges": "+1/0", "above_valence_band_eV": 0.91, "below_conduction_band_eV": 0.55}], "formation_energy_with_fermi_level_at_valence_band_top_eV": {"+1": 0.47, "0": 1.38, "-1": 3.72}, "formation_energy_with_fermi_level_in_mid_gap_eV": 1.2, "growth_for_these_energies": {"favours_the_defect": "most", "chemical_potentials_from_elements_at_0_K_eV": {"V": -0.68, "Cd": 0.0}, "in_equilibrium_with": ["the phases into which the crystal would decompose, in its place", "solid CdSe from the Materials Project", "solid VSe from the Materials Project"]}, "unpaired_electrons": {"+1": 2, "0": 3}, "capture_of_a_carrier": {"charge_before": 0, "captures": "hole", "zero_phonon_line_eV": 0.91, "relaxation_energy_eV": 0.27, "mean_phonon_energy_meV": 18, "huang_rhys_factor": 14.9, "classical_barrier_to_nonradiative_capture_eV": 0.39, "emission_peak_if_radiative_eV": 0.65, "emission_width_at_300_K_eV": 0.28}}, "ground_state": {"method": "r²SCAN+rVV10", "program": "our DFT code", "energy_above_hull_meV_per_atom": 7, "magnetic_order": "none"}, "notes_on_the_results": {"notes": ["Charges from +3 to −1 were calculated, in a supercell of 48 atoms whose images lie 11.9 Å apart. There, at one mean-value k-point, away from Γ, VASP relaxed 29 defect structures with PBEsol, and then, with r²SCAN+rVV10, the best at each charge that the defect held. A relaxation stops, often at its first step in the second functional, once it is predicted to gain under 4 meV more in the first or 8 meV in the second, and that gain is counted. One that runs out of steps may have up to 50 meV left. The size correction (after Kumagai and Oba) uses a static permittivity of 10.4. Of three sites it is on the one that is lowest at a charge of +3, by 0.01 and 0.05 eV in PBEsol. Its other charges were started only there, and on another site its levels may differ.", "Aligned by the mean electrostatic potential, HSE06's valence-band top lies 0.23 eV below r²SCAN+rVV10's, and its conduction-band bottom 0.21 eV above r²SCAN+rVV10's, whose gap is 1.03 eV with the supercell's settings. These values leave out spin–orbit coupling, which narrows the ground state's gap by 0.21 eV. Unless it is said below, a deep level stays put while those edges move, so its depth changes by that edge's shift.", "At a charge of +1, with two unpaired electrons and 89% of the atoms' spin on one V, it has 2 Se at 2.45 Å and 2 Te at 2.66 Å, where Cd had 2 Se at 2.66 Å and 2 Te at 2.82 Å. At a charge of 0, with three unpaired electrons and 93% of the atoms' spin on one V, it has 2 Se at 2.54 Å and 2 Te at 2.75 Å, where Cd had 2 Se at 2.66 Å and 2 Te at 2.82 Å.", "These energies put the crystal 7 meV per atom above its competing phases of other formulas, which is within the functional's error, so it is taken as level with them, which narrows the chemical potentials' range or fixes them.", "At a charge of 0 the defect can capture a hole from the valence-band top, which frees 0.91 eV. The atoms then move, by 3.5 amu^½ Å in mass-weighted distance, and give 0.27 eV to phonons, so the emission peaks at 0.65 eV. Of that relaxation, 0.07 eV is the correction for the cell's size, mostly for the ions' polarisation beyond it. The motion and its forces are only those within the cell. By the forces that set off that motion, the phonons' mean energy is 18 meV, and so the Huang–Rhys factor is 15. That makes the band 0.16 eV wide at half its height in the cold, and 0.28 eV at 300 K. The two states' parabolas cross 0.39 eV up, which is the classical barrier to capture without light. Any error in HSE06's gap passes into these energies. Stiff modes rule the phonons' mean energy, so the Huang–Rhys factor is a lower bound. This isn't the light of a transition within V's own d or f shells, which wasn't calculated. In our tests in GaN, this method's emission peaks were 0.15 to 0.9 eV too low.", "With the Fermi level at the valence-band top, the formation energy is 1.47 eV at a charge of +3. By these runs that charge is never stable, and in a larger cell the defect may not keep it.", "At a charge of −1, where it isn't stable, the last carriers may be the band's own, which only so small a cell holds near the defect. Only the nearest neighbours are listed, so longer bonds may be left out."]}, "run_times": {"this_property": ["Our DFT code, r²SCAN single point, 2 runs (12 atoms): 49 s (3×3×3 k-mesh) and 52 s (108 k-points) on 4 vCPUs.", "Our DFT code, r²SCAN single point with band energies, 2 runs (12 atoms, 3×3×3 k-mesh): 15 s (bands at 5 k-points) and 65 s (bands at 80 k-points) on 4 vCPUs.", "Our DFT code, HSE06 single point (12 atoms, 36 k-points): 3.1 min on 16 vCPUs (AMD EPYC).", "Our DFT code, r²SCAN single point with band energies (12 atoms, 60 k-points, bands at 4 k-points): 60 s on 4 vCPUs (Intel Xeon Platinum 8259CL).", "Our DFT code, r²SCAN DFPT Γ-point phonons, permittivity and Born charges with their ground state (12 atoms, 4×4×4 k-mesh, 6×6×6 k-mesh for the density and further k-points of its own for the field's response): 17 s on one H100 GPU.", "pydefect, finite-size charge corrections, 31 runs: 2 to 3 s each on 4 vCPUs, summing to 66 s.", "Its runs, timed or not, include those on the perfect crystal, and any on an element, but not those behind its hull of competing phases."]}}